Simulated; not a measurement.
{"formula": "V2WO8", "space_group": "Cm", "property": "point defect", "of": {"defect": "W on V's site", "site": ["V", "2a", 0.3792, 0, 0.2066]}, "method": {"name": "HSE06 supercell at one k-point, with the atoms held where r²SCAN left them after a search in PBEsol, and corrected for its size", "program": "VASP 6.6.1, with our DFT code for the band gap and the permittivities, and pydefect 0.10.1 for the correction"}, "notes": ["Charges from +1 to −1 were calculated, in a supercell of 99 atoms whose images lie 11.0 Å apart. There, at one mean-value k-point, away from Γ, VASP relaxed eleven defect structures with PBEsol, and then, with r²SCAN, the best at each charge that the defect held. A relaxation stops, often at its first step in the second functional, once it is predicted to gain under 4 meV more in the first or 8 meV in the second, and that gain is counted. One that runs out of steps may have up to 50 meV left. The size correction (after Kumagai and Oba) uses a static permittivity of 6 to 127 by axis. Of two sites it is on the one that is lowest at a charge of +1, by 0.00 eV in PBEsol. Its other charges were started only there, and on another site its levels may differ.", "Only the nearest neighbours are listed, so longer bonds may be left out.", "In such a compound of V and W, HSE06's gap may be too wide as well as too narrow, and the levels' depths err with it.", "The remaining notes are on the crystal's structure and ground state.", "The gap in r²SCAN is typically 20 to 30% too narrow, by our tests."], "caution": "Some of these results are doubtful; see the notes after them.", "values": {"host_band_gap_eV": 2.67, "stable_charges": [1, 0], "further_charges_may_be_stable": true, "transition_levels": [{"charges": "+1/0", "above_valence_band_eV": 2.37, "below_conduction_band_eV": 0.29}]}, "structure": {"cell": {"a": 18.967, "b": 3.665, "c": 4.107, "beta": 90.12}, "sites": [["V", "2a", 0, 0, 0], ["V", "2a", 0.3792, 0, 0.2066], ["W", "2a", 0.1899, 0, 0.0252], ["O", "2a", 0.0007, 0, 0.6158], ["O", "2a", 0.0908, 0, 0.0978], ["O", "2a", 0.1898, 0, 0.6052], ["O", "2a", 0.2884, 0, 0.1023], ["O", "2a", 0.3777, 0, 0.5907], ["O", "2a", 0.4806, 0, 0.0955], ["O", "2a", 0.6894, 0, 0.1147], ["O", "2a", 0.8981, 0, 0.112]], "relaxed_in": "r²SCAN", "starting_structure": "a calculated one from the Alexandria database"}, "ground_state": {"method": "r²SCAN", "program": "our DFT code", "energy_above_hull_meV_per_atom": 25, "magnetic_order": "none"}, "notes_on_the_results": {"notes": ["VASP then ran HSE06 on two of the defect's structures and on the perfect cell, with the atoms held. Those are the states that were stable in r²SCAN or might become so, with any other spin that lay lowest in PBEsol but that neither of the two could hold, and the hybrid hasn't tested any other charge. The valence-band top is the perfect cell's highest level, moved by r²SCAN's step from its k-point to the true top, and the gap of 2.7 eV is HSE06's by our DFT code. These values leave out spin–orbit coupling, which hardly changes the ground state's gap.", "As the Fermi level rises through the gap, the defect's charge goes from +1 to 0. (+1/0) lies 2.37 eV above the valence-band top and 0.29 eV below the conduction-band bottom. No negative state was found to be stable in the gap (but no starting structure put a second electron into the first one's distortion).", "Counting from the valence-band top, the study from r²SCAN's energies, in the same gap, has (+1/0) at 2.54 eV. That study's energy at a charge of 0 isn't plain r²SCAN's, whose self-interaction tends to spread a carrier. The trapped electron's energy is taken from its orbital, as calculated in the same structure without that carrier. Not all of that study's levels are settled.", "At a charge of +1, it has 5 O at 1.70 to 2.02 Å, where V had 5 O at 1.58 to 1.98 Å. At a charge of 0, with one unpaired electron and 55% of the atoms' spin on one V, it has 5 O at 1.71 to 2.02 Å, where V had 5 O at 1.58 to 1.98 Å.", "At a charge of 0, HSE06 leaves a force of 1.3 eV/Å, net of any in the perfect cell, on an atom, so that state might gain up to some tenths of an eV by relaxing.", "Where W has a partly filled d or f shell, its levels are less sure, since its structures and spins come from semilocal functionals, and a hybrid too can misplace such a shell. At a charge of −1 the extra electrons spread widely from each of the search's usual starting structures that settled in PBEsol, whose conduction band lies too low. So four distorted starting structures were relaxed again at a k-point where that band lies 0.37 eV higher. None gave a settled structure with those electrons localised in the gap. A DX centre isn't ruled out."], "on_the_method": {"known_error": "This sort of defect wasn't checked systematically, but donors' levels deeper than 0.1 eV were 0.3 eV from measured ones on average, and anion vacancies' 0.5 eV."}}, "run_times": {"this_property": ["Our DFT code, r²SCAN single point (11 atoms, 60 k-points): 7 s on 4 vCPUs (AMD EPYC).", "Our DFT code, HSE06 single point with band energies (11 atoms, 64 k-points, bands at 5 k-points): 89 s on 16 vCPUs (AMD EPYC).", "Our DFT code, r²SCAN single point with band energies (11 atoms, 189 k-points, bands at 4 k-points): 16 s on 4 vCPUs (AMD EPYC).", "Our DFT code, r²SCAN DFPT Γ-point phonons, permittivity and Born charges with their ground state (11 atoms, 100 k-points, further k-points of its own for the field's response): 35 s on 16 vCPUs (AMD EPYC).", "Our DFT code, r²SCAN DFPT Γ-point phonons with their ground state (11 atoms, 432 k-points): 59 s on 16 vCPUs (AMD EPYC).", "pydefect, finite-size charge corrections, 18 runs: 2 to 4 s each on 4 vCPUs, summing to 52 s.", "Its runs, timed or not, include those on the perfect crystal, and the semilocal search for the defect's structures."]}}